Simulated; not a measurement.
{"formula": "KNaPrNbO5", "space_group": "P4/nmm", "property": "relaxed structure and formation energy", "method": {"name": "r²SCAN", "program": "our DFT code", "known_error": "On compounds of trivalent lanthanides with 4f in the core in our tests, it missed measured volumes by 1.5% and five formation enthalpies by 0.1 eV per atom on average. Its competing phases and elements may have used one too. Put on one zero, their energies agreed within 0.13 meV per atom in nine of ten, but about one magnetic run in fifty ended in another state."}, "notes": ["A learned potential took the relaxation's first steps, and DFT finished it. No distortion of lower symmetry was looked for, except any that an order of spins or orbitals brings, so the crystal may be unstable against one.", "The hull is built from a list of measured and predicted phases of these elements, in the same method. Most of those were relaxed by a learned potential and then loosely by DFT, which in a few left the potential's cell as it was.", "A label such as O1 counts that element's sites, in the structure's order.", "Our list of phases has no other structure of this formula, so none was compared.", "Pr is calculated as trivalent, with its 4f electrons held in the core, so their moment and levels are left out. Its PAW file is pslibrary's, regenerated with an added f projector that was set by agreement with VASP.", "Holding 4f in the core leaves false steps in formation energy from one lanthanide to the next. In our tests against measurement, and relative to La₂O₃, the sesquioxides in plain r²SCAN are bound too weakly by 0.4 eV for each Pr, 0.25 for Nd and 0.1 for Sm, and too strongly by up to 0.1 for Tb to Er and 0.2 for Tm. Gd's and Lu's, with 4f in the valence, are 0.15 and 0.2 too weak on that scale. The steps are smaller in alloys. The energy above the hull mostly cancels these steps. A frozen 4f shell overstates the lanthanides' contraction. In our r²SCAN tests against measured cells, insulators' volumes were typically 2% too large with Pr or Nd and 1 to 2% too small with Dy to Tm, against 0.5% too large with Y, La or Lu. Pr's filled 4f level can really lie above the anions' bands, and narrow the gap greatly. Pr₂O₃'s measured optical gap is 3.9 eV (quoted by Boust et al., arXiv:2110.00400), while in our test HSE06 gave 5.3 with Pr's 4f shell frozen.", "The gap in r²SCAN is usually too narrow, unless a real 4f level lies inside it."], "structure": {"origin_choice": 2, "cell": {"a": 5.766, "c": 8.26}, "sites": [["K", "2a", 0.75, 0.25, 0], ["Na", "2c", 0.25, 0.25, 0.2411], ["Pr", "2b", 0.75, 0.25, 0.5], ["Nb", "2c", 0.25, 0.25, 0.7454], ["O", "2c", 0.25, 0.25, 0.9675], ["O", "8j", 0.0207, 0.0207, 0.6745]], "relaxed_in": "r²SCAN", "before_relaxation": {"source": "a calculated one from the Materials Project", "space_group": "P4/nmm", "origin_choice": 2, "cell": {"a": 5.768, "c": 8.287}, "sites": [["K", "2a", 0.75, 0.25, 0], ["Na", "2c", 0.25, 0.25, 0.2408], ["Pr", "2b", 0.75, 0.25, 0.5], ["Nb", "2c", 0.25, 0.25, 0.7454], ["O", "2c", 0.25, 0.25, 0.9695], ["O", "8j", 0.0185, 0.0185, 0.6736]]}}, "values": {"formation_energy_eV_per_atom": -2.888, "energy_above_hull_meV_per_atom": 0, "band_gap_eV": 3.78, "gap_is_direct": true, "least_direct_gap_eV": 3.78, "density_g_per_cm3": 4.55, "volume_Å3_per_atom": 15.26, "magnetic_order_without_4f_moments": "none", "dimensions_of_bonding": 3, "is_polar": false, "nearest_neighbours_Å": {"Nb–O": 1.84, "Na–O": 2.26, "Pr–O": 2.5, "K–O": 2.9}, "neighbours": {"K": "12 O (4 at 2.90 and 8 at 3.38 Å) [distorted KO₁₂ cuboctahedron]", "Na": "5 O (1 at 2.26 and 4 at 2.31 Å) [NaO₅ square pyramid]", "Pr": "8 O at 2.50 Å [PrO₈ cube]", "Nb": "5 O (1 at 1.84 and 4 at 1.96 Å) [NbO₅ square pyramid]", "O1": "1 Nb at 1.84 Å, 1 Na at 2.26 Å and 4 K at 2.90 Å", "O2": "1 Nb at 1.96 Å, 1 Na at 2.31 Å, 2 Pr at 2.50 Å and 2 K at 3.38 Å"}, "shortest_distances_of_other_pairs_Å": {"K–Na": 3.5, "Pr–Nb": 3.52, "K–Nb": 3.57, "Na–Pr": 3.59}, "lowest_mixture_of_other_formulas": [{"formula": "KPr2NbO6", "space_group": "C2/m", "share_of_atoms": 0.556, "formation_energy_eV_per_atom": -3.22, "structure_is_by_analogy": true}, {"formula": "Na3NbO4", "space_group": "C2/m", "share_of_atoms": 0.296, "formation_energy_eV_per_atom": -2.438, "structure_is_from": "the Materials Project"}, {"formula": "K3NbO4", "space_group": "P-1", "share_of_atoms": 0.148, "formation_energy_eV_per_atom": -2.393, "structure_is_by_analogy": true}], "energy_above_that_mixture_meV_per_atom": -22}, "notes_on_the_results": {"notes": ["Through its 5 O, Na shares edges with 4 Pr, and corners with 5 Nb. Through its 8 O, Pr shares edges with 4 Na, 4 Pr and 4 Nb. Through its 5 O, Nb shares edges with 4 Pr, and corners with 5 Na. That count leaves out K.", "The formation energy is relative to bcc K, bcc Na, double hcp Pr, bcc Nb and O₂ molecules.", "The relaxed crystal is itself among the listed phases, one from the Materials Project, and the Materials Project or the COD lists a sample in its space group.", "No moments survive from a start with parallel spins.", "The band gap is direct, at Z. The valence bands are as high at Γ, to within 0.01 eV."]}, "run_times": {"relaxation_and_ground_state": ["The learned potential PET-OMat, first guess at the structure, which DFT may not use (18 atoms): 8 s on 4 vCPUs (Intel Xeon).", "Our DFT code, r²SCAN single point, 2 runs (18 atoms): 11 s (150 k-points) and 24 s (36 k-points, spin-polarised) on 4 vCPUs.", "Our DFT code, r²SCAN relaxation (18 atoms, 36 k-points, 7 steps): 11 s on 4 vCPUs (Intel Xeon 6975P-C).", "Our DFT code, r²SCAN single point with band energies, 2 runs (18 atoms, 36 k-points): 21 s (bands at 21 k-points) and 34 s (bands at 65 k-points) on 4 vCPUs (Intel Xeon Platinum 8488C).", "Together these used 7.3 vCPU-minutes."]}}